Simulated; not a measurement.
{"formula": "Na2ZrGeS5", "space_group": "Cmc2_1", "property": "band gap", "method": {"name": "HSE06, without phonons or spin–orbit coupling, but for the values that name the coupling", "program": "dft", "known_error": "In our tests on 150 semiconductors to which it gave 1 to 4 eV, HSE06 missed the measured gap by 0.3 eV on average, and was up to about 1 eV too narrow in ionic ones."}, "notes": ["Coordinates of k are in the reciprocal axes of the conventional cell."], "values": {"band_gap_eV": 1.94, "gap_type": "direct", "valence_top_at": "Γ", "conduction_bottom_at": "Γ", "least_direct_gap_eV": 1.94, "band_gap_with_spin_orbit_eV": 1.94}, "structure": {"cell": {"a": 3.689, "b": 17.5, "c": 12.657}, "sites": [["Na", "4a", 0, 0.1002, 0], ["Na", "4a", 0, 0.1224, 0.3294], ["Zr", "4a", 0, 0.2221, 0.6125], ["Ge", "4a", 0, 0.4333, 0.2386], ["S", "4a", 0, 0.0523, 0.6278], ["S", "4a", 0, 0.2926, 0.981], ["S", "4a", 0, 0.3075, 0.2613], ["S", "4a", 0, 0.3526, 0.6546], ["S", "4a", 0, 0.4963, 0.3818]], "relaxed_in": "r²SCAN", "starting_structure": "a calculated one from the Alexandria database"}, "ground_state": {"method": "r²SCAN", "program": "dft", "energy_above_hull_meV_per_atom": 48, "band_gap_eV": 1.33, "magnetic_order": "none"}, "notes_on_the_results": {"notes": ["The valence bands are as high at the zone-boundary point k = (0, 1, 0), to within 0.01 eV.", "Spin–orbit coupling doesn't change the gap in r²SCAN on this structure, and so is taken not to change HSE06's."]}, "run_times": {"this_property": ["HSE06 single point with band energies (18 atoms, 81 k-points, bands at 3 k-points): 65 s on 32 vCPUs (Intel Xeon).", "r²SCAN+SOC single point with band energies (18 atoms, 24 k-points, with a search for the band edges over many further k-points): 2.1 min on 16 vCPUs (Intel Xeon).", "Together these used 68 vCPU-minutes.", "Of these, the runs added for a study of the band edges with spin–orbit coupling (methods run: r²SCAN+SOC) used 33 vCPU-minutes.", "A calculation may also rest on runs that weren't added for it."]}}